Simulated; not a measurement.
{"defect": "a vacancy of O", "place": "2.1 Å into the amorphous HfO₂ from interface 2, the N face, (000-1), of GaN under HfO₂", "stack": "HfO₂ on GaN(0001)", "series": ["the O vacancy in a stack of HfO₂ on GaN(0001), by its depth at interface 2, the N face, (000-1), of GaN under HfO₂"], "model": "The clean cell has 263 atoms and is 11.5 × 11.5 Å in the plane. It repeats 13 Å of GaN and 10 Å of amorphous HfO₂, with no vacuum. The cell is a periodic stack of 13 Å of GaN(0001), at its own r²SCAN lattice in the plane, and 10 Å of amorphous HfO₂, of about 9.7 g/cm³. The channel's two faces have 14 Ga–O, 12 N–Hf, 3 N–H and 1 Ga–H bonds. The film has just enough oxygen to close every shell. The learned potentials NEP89 and PET-MAD melted the film and cooled it over about 110 ps, with restraints that kept the faces' chosen bonds, the layers and a small dipole, and kept it from crystallising. It was chosen from several such quenches for a clean gap and a weak field in the channel, in r²SCAN. r²SCAN made and undid 12 defects in it, to let it settle, and relaxed its atoms and its period. A real interface has many local structures, and this is only one model.", "method": "Plane-wave PAW DFT in our DFT code, with waves that fade out about a cutoff of 510 eV and end at 561, the one k-point (¼, ¼, ¼) and 0.01 eV of Gaussian smearing. The meta-GGA r²SCAN and the screened hybrid HSE06 each relaxed all the atoms, at a fixed lattice. The learned potential PET-MAD, which knows no charge, relaxed 36 starts near this site and proposed 4 forms. Rough neutral single points, and then the relaxed states' orbitals, suggested which charges could be stable with the Fermi level between about -0.8 and 4.8 eV on HSE06's scale below. No charge past ±4 was tried, nor past ±2 in a cell that differs from the clean one only by an O atom or an added H. r²SCAN relaxed the likeliest forms, and some that were built by rule, with the charge +2, +1, 0 or −1. In each charge that it held, it also relaxed any new form among the lowest two that another learned potential found from those forms and 32 or more distortions. That search had two rounds, whose starts and forms are counted together, repeats included. The second had more and other distortions, and handed up to twice as many forms to r²SCAN. HSE06 relaxed the lowest of them and further starts, with the charge +2, +1, 0 or −1. Each charge's lowest state was then solved again, in every functional, with a free spin and a search for lower electronic states. A charge counts only if it stays at the defect. Its periodic images are removed by this study's own solution of Komsa and Pasquarello's model, with a Gaussian charge and a fitted dipole between layers of calculated permittivity, lined up at the far atoms. As a check, HSE06 relaxed each state again in a cell of twice the area, without that search. A layer's band edges are calculated apart, in the same functional on a k-mesh, and lined up by the potential at its inner atoms. They are the bulk material's, and lack a thin layer's confinement, though a monolayer's are those of the lone sheet. A crystal's have r²SCAN's shift from spin–orbit coupling, which nothing else has, and a glass's lie in the tails of its bands. No energy has vibrations or temperature.", "known_errors": "Against 10 measured levels of dangling bonds at Si and SiC under SiO₂, HSE06 was 0.58 eV off on average (28% of the gap). That failed our check, as it did no better between like cases than predicting no change. On Si its +1/0 levels were on average 0.31 eV too low (28%), and its 0/−1 levels 0.13 eV too high (12%). On SiC those of a C adatom over a second-layer C, which may not be the measured centre, were 2.01 eV too high (62%). On the hollow site, which was tried afterwards, its +1/0 level was 0.43 eV too low (13%), and its 0/−1 level 0.92 eV too high (28%). Against 46 measured levels of main-group defects in bulk crystals, placed in the middle of such stacks' channels, HSE06 gave a value for 43, and was 0.13 eV off on average (7% of the gap). That missed our marks, but beat predicting no change between like cases. Against 24 measured levels of transition metals placed likewise, HSE06 was 0.18 eV off on average (13% of the gap). That passed our check. Against 9 measured levels in insulators, which are less surely assigned, HSE06 gave a value for 7, and was 0.54 eV off on average (8% of the insulator's calculated gap), mostly too low. That missed our marks, but beat predicting no change between like cases. Against 36 measured valence offsets at insulators, HSE06 was 0.73 eV off on average (36% of their size), mostly too low. That missed our marks, but beat predicting no change between like cases. HSE06's isotropic hyperfine couplings were a median of 22% from 9 measured ones. That missed our marks, but beat predicting no change between like cases. This stack's HSE06 barrier for holes from GaN into amorphous HfO₂, at its (0001) face, is 0.45 eV (75%) over the median of 5 laboratories' measurements, which span 1.1 eV. This stack's HSE06 barrier for holes from GaN into amorphous HfO₂, at its (000-1) face, is 0.71 eV (51%) under one laboratory's measurement. A 4×4 k-mesh moved r²SCAN's formation energies of seven defects by up to 0.03 eV (about 1%) in a stack on Si that is 12 Å wide, and a Si vacancy's by 0.18 eV (about 5%) in one of 11 Å. The search for forms had one round unless the method says two, and it can miss a lower one, above all in a glass. After one round, a harder search put some charge over 0.1 eV lower in r²SCAN in 18 of 70 random defects, by 0.55 eV on average (19% of those formation energies) and up to 1.3. After two, a third round did so in 8 of 50 others, by 0.47 eV on average (23% of those formation energies) and up to 1.0. A state with fewer than two unpaired electrons had our DFT code's light search for lower electronic states, and its standard one lowered none of 180 such states. In 139 defects, VASP's r²SCAN levels on the same structures differed by 0.02 eV on average (0.8% of the first layer's HSE06 gap).", "notes": ["No vacancy was annealed. An ionic glass can close up around an ionised one, so charge +2 may reach lower forms, which would raise its levels. In two bulk cells of amorphous IGZO, anneals gained 0.5 to 0.9 eV, though much of that may have been the glass's own ageing.", "The defect may have further levels in its own layer's wider gap, since a charge whose orbital lies in the bands of GaN can't be kept on it here."], "conventions": "Edges, levels and orbitals count from each functional's own valence edge of GaN, where that layer comes nearest to the defect. A formation energy has the Fermi level there, and exchanges atoms with O₂ molecules. Atoms keep their numbers in the clean stack. The near atoms' places count from the defect's centre, with z across the layers. Each is at its periodic image nearest that, so a bond may cross the cell's edge. An IAO charge is an atom's charge in our DFT code's intrinsic atomic orbitals. A distortion includes any shift of whole layers against each other, which so small a cell can exaggerate.", "the_site_in_the_clean_stack_in_HSE06": {"atoms": [{"atom": "O183", "bonds_angstrom": ["Hf 1.971", "Hf 2.085", "Hf 2.104"], "bond_angles_degrees": [103.5, 108.0, 148.4], "iao_charge": -0.71}], "distances_between_its_neighbours_angstrom": [3.2, 3.39, 3.9]}, "band_edges_eV": {"HSE06": {"GaN": {"valence": 0.0, "conduction": 3.21}, "amorphous HfO₂": {"valence": -0.79, "conduction": 4.76}}, "HISS": {"GaN": {"valence": 0.0, "conduction": 4.06}, "amorphous HfO₂": {"valence": -0.95, "conduction": 5.41}}, "TASK": {"GaN": {"valence": 0.0, "conduction": 3.11}, "amorphous HfO₂": {"valence": -0.66, "conduction": 4.66}}, "r²SCAN": {"GaN": {"valence": 0.0, "conduction": 2.36}, "amorphous HfO₂": {"valence": -0.6, "conduction": 3.84}}, "G₀W₀ from HSE06, in the bulk crystal, on HSE06's scale, with no like correction to the defect's levels": {"known_error": "G₀W₀'s edges aren't shown to be better than the hybrids'. It has no vertex terms or vibrations, its gap of Si is 1.41 eV, or 26% over the 1.12 measured at room temperature, and a start from r²SCAN made seven crystals' gaps 6 to 15% narrower.", "GaN": {"valence": -0.8, "conduction": 3.11}}}, "lowest held charges as the Fermi level rises through the gap of GaN": {"HSE06": ["+2", "+1", "0"], "HISS": ["+2", "+1", "0"], "TASK": ["+2", "+1", "0"], "r²SCAN": ["+2", "+1", "0"]}, "charge_transition_levels": [{"charges": "+2/+1", "eV": {"HSE06": 2.51, "HISS": 2.86, "TASK": 2.13, "r²SCAN": 1.91}, "against GaN": {"in the gap": ["HSE06", "HISS", "TASK", "r²SCAN"]}, "in_HSE06": {"both_charges_can_be_the_lowest": true, "mass_weighted_distortion_angstrom_root_u": 5.9, "from the edges of GaN, eV": {"over_valence": 2.51, "under_conduction": 0.7}, "from the edges of amorphous HfO₂, eV": {"over_valence": 3.3, "under_conduction": 2.25}, "at the fixed atoms of charge +2": {"vertical_level_eV": 3.66, "relaxation_energy_eV": 1.15}, "at the fixed atoms of charge +1": {"vertical_level_eV": 1.23, "relaxation_energy_eV": 1.28}, "eV in a cell of twice the area": 2.58}}, {"charges": "+1/0", "eV": {"HSE06": 2.88, "HISS": 3.24, "TASK": 2.65, "r²SCAN": 2.36}, "against GaN": {"in the gap": ["HSE06", "HISS", "TASK", "r²SCAN"]}, "in_HSE06": {"both_charges_can_be_the_lowest": true, "mass_weighted_distortion_angstrom_root_u": 5.5, "from the edges of GaN, eV": {"over_valence": 2.88, "under_conduction": 0.33}, "from the edges of amorphous HfO₂, eV": {"over_valence": 3.67, "under_conduction": 1.88}, "at the fixed atoms of charge +1": {"vertical_level_eV": 3.81, "relaxation_energy_eV": 0.93}, "at the fixed atoms of charge 0": {"vertical_level_eV": 1.82, "relaxation_energy_eV": 1.06}, "eV in a cell of twice the area": 2.93}}], "U = E(q+1) + E(q−1) − 2E(q), in eV, by q": {"+1": {"HSE06": 0.37, "HISS": 0.37, "TASK": 0.53, "r²SCAN": 0.45}}, "charge_states": [{"charge": "+2", "formation_energy_eV": {"HSE06": 1.1, "HISS": 0.78, "r²SCAN": 2.48}, "in_HSE06": {"net_spin_moment_mu_B": 0, "atoms": [{"atom": "Hf170", "bonds_angstrom": {"O220": 2.004, "O251": 2.049, "N8": 2.055, "N12": 2.185, "N9": 2.243}, "iao_charge": 1.4, "iao_charge_in_the_clean_stack": 1.49}, {"atom": "Hf212", "bonds_angstrom": {"O182": 1.949, "O210": 2.061, "O262": 2.067, "O244": 2.109, "O191": 2.111, "O208": 2.237}, "iao_charge": 1.49, "iao_charge_in_the_clean_stack": 1.52}, {"atom": "Hf263", "bonds_angstrom": {"O248": 1.987, "O256": 2.033, "O251": 2.064, "O258": 2.089, "O191": 2.232, "O240": 2.26}, "iao_charge": 1.5, "iao_charge_in_the_clean_stack": 1.54}], "distances_across_the_defect_angstrom": {"Hf170–Hf263": 3.62, "Hf212–Hf263": 3.85, "Hf170–Hf212": 4.44}, "largest_move_of_a_host_atom_angstrom": {"within 5 Å": 0.31, "beyond": 0.15}, "localised_orbitals": [{"eV": 3.56, "spin": "both", "filling": 0.0, "share_on_the_near_atoms": 0.65, "largest_shares": {"Hf170": 0.18, "Hf212": 0.09, "Hf263": 0.08, "O251": 0.06}}], "included_correction_for_periodic_images_eV": 0.23, "near_atoms_angstrom": {"Hf170": [-0.72, -1.07, 1.83], "O191": [1.57, 0.62, -1.62], "O251": [0.4, -2.24, 0.57], "Hf212": [-0.08, 1.92, -1.39], "Hf263": [1.68, -1.47, -0.85], "O262": [-1.86, 0.88, -1.53], "O258": [2.53, -0.2, 0.57], "O220": [-2.34, -0.98, 0.66], "O244": [-1.17, 2.65, 0.26], "O256": [0.54, -1.46, -2.54], "O208": [1.45, 2.75, 0.01], "N12": [0.92, -0.43, 3.13], "Hf188": [3.15, 1.55, -0.46], "Hf260": [-3.52, 0.05, -0.73], "O210": [-0.25, 1.31, -3.35], "N9": [-1.93, 0.27, 3.16], "Ga27": [-0.25, 1.02, 3.78], "O248": [2.06, -3.25, -1.66], "N8": [-1.15, -2.67, 3.05], "O182": [-0.7, 3.61, -2.13], "O240": [3.89, -1.34, -1.3]}}, "change of HSE06's formation energy in a cell of twice the area, eV": -0.13}, {"charge": "+1", "formation_energy_eV": {"HSE06": 3.61, "HISS": 3.64, "r²SCAN": 4.39}, "in_HSE06": {"net_spin_moment_mu_B": 1, "atoms": [{"atom": "Hf170", "bonds_angstrom": {"O220": 1.998, "O251": 2.082, "N8": 2.196, "N12": 2.21, "N9": 2.284}, "iao_charge": 1.31, "iao_charge_in_the_clean_stack": 1.49}, {"atom": "Hf212", "bonds_angstrom": {"O182": 2.024, "O210": 2.06, "O262": 2.078, "O191": 2.103, "O244": 2.125, "O208": 2.247}, "iao_charge": 1.43, "iao_charge_in_the_clean_stack": 1.52}, {"atom": "Hf263", "bonds_angstrom": {"O248": 2.027, "O256": 2.057, "O258": 2.072, "O251": 2.085, "O191": 2.226, "O240": 2.412}, "iao_charge": 1.39, "iao_charge_in_the_clean_stack": 1.54}], "distances_across_the_defect_angstrom": {"Hf170–Hf263": 3.35, "Hf212–Hf263": 3.6, "Hf170–Hf212": 4.08}, "largest_move_of_a_host_atom_angstrom": {"within 5 Å": 0.14, "beyond": 0.08}, "hirshfeld_spins": {"Hf170": 0.32, "Hf263": 0.23, "Hf212": 0.18}, "hyperfine_couplings_MHz": [{"atom": "Hf170", "isotope": "Hf-177", "isotropic": 202.8, "principal_values": [186.8, 189.6, 232.1]}, {"atom": "Hf263", "isotope": "Hf-177", "isotropic": 64.1, "principal_values": [53.8, 57.9, 80.6]}, {"atom": "Hf212", "isotope": "Hf-177", "isotropic": 58.2, "principal_values": [49.8, 51.7, 73.0]}, {"atom": "O258", "isotope": "O-17", "isotropic": -13.1, "principal_values": [-17.3, -11.1, -11.0]}], "localised_orbitals": [{"eV": 1.59, "spin": "up", "filling": 1.0, "share_on_the_near_atoms": 0.86, "largest_shares": {"Hf170": 0.27, "Hf263": 0.17, "Hf212": 0.14, "O251": 0.06}}, {"eV": 3.65, "spin": "down", "filling": 0.0, "share_on_the_near_atoms": 0.74, "largest_shares": {"Hf170": 0.21, "Hf263": 0.15, "Hf212": 0.12, "O251": 0.04}}, {"eV": 4.3, "spin": "up", "filling": 0.0, "share_on_the_near_atoms": 0.37, "largest_shares": {"Hf170": 0.16, "Hf226": 0.1, "Hf212": 0.04, "Hf214": 0.03}}], "included_correction_for_periodic_images_eV": 0.06, "near_atoms_angstrom": {"Hf170": [-0.67, -0.96, 1.7], "Hf212": [-0.09, 1.73, -1.32], "Hf263": [1.55, -1.42, -0.76], "O191": [1.65, 0.61, -1.68], "O251": [0.42, -2.42, 0.68], "O258": [2.55, -0.21, 0.59], "O262": [-1.96, 0.85, -1.57], "O220": [-2.37, -0.99, 0.65], "O244": [-1.19, 2.58, 0.29], "O256": [0.48, -1.46, -2.52], "O208": [1.45, 2.7, 0.0], "N12": [0.92, -0.4, 3.12], "Hf188": [3.17, 1.53, -0.47], "O210": [-0.23, 1.25, -3.32], "Hf260": [-3.59, 0.01, -0.73], "N9": [-1.91, 0.3, 3.14], "Ga27": [-0.24, 1.04, 3.77], "O248": [1.99, -3.2, -1.63], "O182": [-0.75, 3.48, -2.08], "N8": [-1.16, -2.64, 3.02], "O240": [3.9, -1.32, -1.3]}}, "change of HSE06's formation energy in a cell of twice the area, eV": -0.05}, {"charge": "0", "formation_energy_eV": {"HSE06": 6.49, "HISS": 6.87, "r²SCAN": 6.75}, "in_HSE06": {"net_spin_moment_mu_B": 0, "atoms": [{"atom": "Hf170", "bonds_angstrom": {"O220": 1.983, "O251": 2.085, "N12": 2.24, "N9": 2.322, "N8": 2.361, "Hf212": 3.783}, "iao_charge": 1.21, "iao_charge_in_the_clean_stack": 1.49}, {"atom": "Hf212", "bonds_angstrom": {"O210": 2.067, "O262": 2.083, "O191": 2.092, "O182": 2.13, "O244": 2.13, "O208": 2.266, "Hf170": 3.783}, "iao_charge": 1.36, "iao_charge_in_the_clean_stack": 1.52}, {"atom": "Hf263", "bonds_angstrom": {"O258": 2.04, "O251": 2.08, "O248": 2.09, "O256": 2.091, "O191": 2.192, "O240": 2.807}, "iao_charge": 1.25, "iao_charge_in_the_clean_stack": 1.54}], "distances_across_the_defect_angstrom": {"Hf170–Hf263": 3.1, "Hf212–Hf263": 3.33, "Hf170–Hf212": 3.78}, "largest_move_of_a_host_atom_angstrom": {"within 5 Å": 0.13, "beyond": 0.14}, "localised_orbitals": [{"eV": 2.12, "spin": "both", "filling": 1.0, "share_on_the_near_atoms": 0.88, "largest_shares": {"Hf170": 0.27, "Hf263": 0.23, "Hf212": 0.16}}], "included_correction_for_periodic_images_eV": 0.0, "near_atoms_angstrom": {"Hf170": [-0.64, -0.86, 1.59], "Hf212": [-0.08, 1.59, -1.24], "Hf263": [1.4, -1.34, -0.69], "O191": [1.69, 0.58, -1.7], "O251": [0.38, -2.46, 0.74], "O258": [2.59, -0.24, 0.54], "O220": [-2.39, -0.99, 0.65], "O262": [-2.02, 0.88, -1.57], "O244": [-1.16, 2.54, 0.33], "O256": [0.44, -1.45, -2.55], "O208": [1.47, 2.67, 0.0], "N12": [0.92, -0.39, 3.12], "O210": [-0.22, 1.22, -3.27], "Hf188": [3.2, 1.52, -0.48], "Hf260": [-3.61, -0.04, -0.72], "N9": [-1.91, 0.33, 3.13], "Ga27": [-0.24, 1.04, 3.77], "O248": [1.93, -3.14, -1.61], "O182": [-0.77, 3.43, -2.06], "N8": [-1.19, -2.64, 3.04], "O240": [4.13, -1.31, -1.33]}}, "change of HSE06's formation energy in a cell of twice the area, eV": 0.0}], "to_add_to_HSE06's_formation_energies_eV": {"with O from amorphous HfO₂ that is in equilibrium with the element Hf": -5.2}, "charges_tried_and_not_held": {"HSE06": {"−1": "an electron lay in the stack's own empty states, wholly or in part"}, "r²SCAN": {"−1": "an electron lay in the stack's own empty states, wholly or in part"}}, "agreement_of_the_functionals": {"formation_energies_of_one_sign": "3 of 3"}, "run_times": ["r²SCAN relaxation in our DFT code, 6 runs (262 to 263 atoms): 176 to 740 s each on 16 vCPUs (AMD EPYC, Intel Xeon).", "search of the defect's forms with the learned potential PET-MAD, 2 runs (262 atoms): 187 to 282 s each on 16 vCPUs (AMD EPYC).", "r²SCAN single point with a search for lower states in our DFT code, 4 runs (262 to 263 atoms): 182 to 1,334 s each on 32 vCPUs (AMD EPYC, Intel Xeon).", "r²SCAN rough single points on the proposed forms in our DFT code (262 atoms): 152 s on 16 vCPUs (Intel Xeon).", "relaxations with a learned potential, and not DFT, 6 runs (262 atoms): 8 to 14 s each on one shared H100.", "HSE06 relaxation in our DFT code, 2 runs (263 to 526 atoms): 33 to 49 s each on one H200.", "HSE06 single point with a search for lower states in our DFT code, 8 runs (262 to 263 atoms): 1,123 to 3,571 s each on 32 vCPUs (AMD EPYC, AMD EPYC 9755, Intel Xeon).", "HSE06 relaxation in our DFT code, 4 runs (262 atoms): 422 to 866 s each on 32 vCPUs (AMD EPYC, AMD EPYC 9755, Intel Xeon).", "HISS single point with a search for lower states in our DFT code, 4 runs (262 to 263 atoms): 1,330 to 2,603 s each on 32 vCPUs (AMD EPYC, Intel Xeon).", "TASK single point with a search for lower states in our DFT code, 4 runs (262 to 263 atoms): 170 to 579 s each on 32 vCPUs (AMD EPYC, Intel Xeon).", "HSE06 relaxation in our DFT code, 3 runs (525 atoms): 69 to 131 s each on one H100."]}